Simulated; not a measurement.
{"compound": "Ir2(cod)2Cl2", "formula": "C16H24Cl2Ir2", "g_per_mol": 671.7, "ligands_with_charges_guessed_from_their_bond_lengths": {"cod": "C1CC=CCCC=C1, bound by 4 C", "Cl": "[Cl-], bound by 1 Cl to 2 metal atoms"}, "crystal": "The start is a measured structure (at 300 K, Fernando et al., 2021, doi:10.1021/acs.jpca.1c05759; COD 1564537). As it's used here, it's in Pbca and is made of molecules, with 8 C16H24Cl2Ir2 in a primitive cell.", "method": "Plane-wave PAW DFT in VASP 6.6.1, at 520 eV, without spin–orbit coupling. rev-vdW-DF2 relaxed the crystal, with its cell and in its starting symmetry unless a mode at Γ proved clearly unstable, and the free molecule. r²SCAN-D4, r²SCAN+rVV10 and, in all but the dearest crystals, PBE0-D4 are single points on those structures. The compound is taken to stay this crystal and to evaporate whole: melting, other crystal forms, the loss of a ligand and decomposition weren't calculated, so a value doesn't show that it can be sublimed. Each molecule is in a cube that keeps it over 9 Å from its images, with a dipole correction. The crystal's k-mesh is 2×1×1 for its energies, in a primitive cell of 13.3×15.2×16.2 Å, and repeats over at least 10.5 Å for its relaxation. PBE0's exact exchange is cut off at 7 Å in both phases. No other size of molecule was tried in the vapour. Its vibrations weren't calculated, so it has no vapour pressure, and the crystal's stability is untested.", "known_errors": ["In a check against measurements, rev-vdW-DF2 met our marks for enthalpies and temperatures, but missed our mark for changes between like compounds. They're mostly halides, carbonyls, cyclopentadienyls and β-diketonates, with no amide or alkoxide. Some vibrations, single points and gases' shapes were redone after its first scores.", "On 69 measured crystals the enthalpy's mean error was 13% in rev-vdW-DF2, 13% in r²SCAN-D4, 19% in r²SCAN+rVV10 and 11% in PBE0-D4, with biases of +8%, +3%, +17% and +3%. Part of that is the measurements', as two of one compound differ by 13% on average, in the 39 that have several. In rev-vdW-DF2 the change between 92 like pairs was off by 14 kJ/mol (81% of its mean size), with the right sign in 40 of the 53 changes of 10 kJ/mol or more.", "On 29, the kelvins at which a measured pressure is reached were off by 8%, 12%, 8% and 12%, in that order of methods, and the pressures by a mean 1.0, 1.6, 1.0 and 1.7 powers of ten. For the 16 metal-organics, hypothetical packings included, log10 of the calculated pressure over the measured one averaged +1.2, +1.9, +0.1 and +2.4, and 9 M(acac)3's entropies of sublimation were 12 to 20% too high, which r²SCAN+rVV10's high enthalpies offset.", "Hypothetical packings were off by 24% in 25 enthalpies and 15% in 6 temperatures, in rev-vdW-DF2. The worst temperature, ZrBr4's, was off by -44%.", "A second DFT program, our DFT code, repeated 44 early crystals' static energies on the same structures. It differed by a mean 1.5% in r²SCAN+rVV10, but was always lower in rev-vdW-DF2: by 4 to 7% for compounds with carbon, and by up to 18% for halides.", "In small crystals, 680 eV (six tested) or finer grids (five) moved the static energies by 0.6% at most. Another 3 Å on the least vacuum and the mesh's least repeat (eleven) moved them by up to 0.3%, or 2% in SbI3. A larger cell for the vibrations moved six crystals' entropies by up to 1.6%, and their lowest optical modes by up to 7%, but in 39 whose first cell had forces of over 0.04 eV/Å it moved the entropy by up to 6%, and in 17 of those a low mode by 10 to 58%. ", "For a random 30 early molecules of over 35 atoms, a longer search of the gas's shapes, from another seed, gained at most 0.6 kJ/mol (0.3% of the static energy). "], "spin": {"net_unpaired_electrons": "0", "about": "No other spin of the crystal's own molecule was calculated. The monomer's spin was chosen separately."}, "sublimation": [{"change": "Ir2(cod)2Cl2, crystal → Ir2(cod)2Cl2, gas", "static_energy_kJ_per_mol": {"rev-vdW-DF2": 136.7, "r²SCAN-D4": 126.3, "r²SCAN+rVV10": 142.1, "PBE0-D4": 128.1, "range": "15.8 kJ/mol, 12% of their mean size"}, "enthalpy_at_298_K_kJ_per_mol_guessed_as_2RT_less": {"rev-vdW-DF2": 131.8, "r²SCAN-D4": 121.3, "r²SCAN+rVV10": 137.1, "PBE0-D4": 123.1, "range": "15.8 kJ/mol, 12% of their mean size"}}, {"change": "1/2 Ir2(cod)2Cl2, crystal → IrC8ClH12 (the monomer), gas", "static_energy_kJ_per_mol": {"rev-vdW-DF2": 197.2, "r²SCAN-D4": 192.6, "r²SCAN+rVV10": 203.3, "PBE0-D4": 196.5, "range": "10.7 kJ/mol, 5% of their mean size"}, "enthalpy_at_298_K_kJ_per_mol_guessed_as_2RT_less": {"rev-vdW-DF2": 192.2, "r²SCAN-D4": 187.6, "r²SCAN+rVV10": 198.4, "PBE0-D4": 191.5, "range": "10.8 kJ/mol, 6% of their mean size"}}], "parts_of_the_first_static_energy_kJ_per_mol": {"parting_the_rigid_molecules_in_rev-vdW-DF2": 139.2, "their_relaxing_in_the_gas_in_rev-vdW-DF2": -2.5, "the_D4_term_of_r²SCAN-D4": 89.9, "the_D4_term_of_PBE0-D4": 148.2}, "in_rev-vdW-DF2": {"mean_bonds_Å": {"measured": {"Ir–Cl": 2.399, "Ir–C": 2.091, "Ir to Ir (bridged, and perhaps no bond)": 2.911}, "relaxed_crystal": {"Ir–Cl": 2.409, "Ir–C": 2.112, "Ir to Ir (bridged, and perhaps no bond)": 2.892}, "gas": {"Ir–Cl": 2.402, "Ir–C": 2.11, "Ir to Ir (bridged, and perhaps no bond)": 2.905}}, "crystal": {"density_g_per_cm3": 2.729, "short_contacts_between_molecules_Å": {"H···H": 2.01, "Cl···H": 2.76, "Cl···C": 3.38, "Ir···C": 3.83}, "space_group": "Pbca", "hall_symbol": "-P 2ac 2ab", "cell_Å_and_degrees": [13.295, 16.206, 15.177, 90.0, 90.0, 90.0], "fractional_sites": "Ir 0.1187 0.2530 0.6438; Ir 0.2418 0.3798 0.7236; Cl 0.3004 0.2618 0.6432; Cl 0.1373 0.2810 0.7988; C 0.0120 0.1457 0.5058; C 0.0174 0.3375 0.4898; C 0.9544 0.1331 0.5931; C 0.9285 0.3180 0.5515; C 0.2024 0.5217 0.6007; C 0.3680 0.5371 0.7449; C 0.1500 0.5493 0.6862; C 0.3099 0.5264 0.8320; C 0.1072 0.1970 0.5185; C 0.1089 0.2850 0.5098; C 0.9746 0.2009 0.6597; C 0.9645 0.2870 0.6408; C 0.2821 0.4570 0.6174; C 0.3574 0.4622 0.6847; C 0.1459 0.4797 0.7535; C 0.2195 0.4703 0.8218; H 0.9637 0.1756 0.4560; H 0.0325 0.0850 0.4782; H 0.0393 0.4029 0.4977; H 0.9955 0.3296 0.4198; H 0.9773 0.0739 0.6227; H 0.8723 0.1279 0.5810; H 0.8784 0.2718 0.5213; H 0.8823 0.3737 0.5611; H 0.2350 0.5756 0.5659; H 0.1462 0.4945 0.5557; H 0.4480 0.5471 0.7597; H 0.3437 0.5934 0.7097; H 0.0731 0.5697 0.6702; H 0.1880 0.6034 0.7147; H 0.2871 0.5875 0.8585; H 0.3603 0.4988 0.8818; H 0.1777 0.1653 0.5020; H 0.1805 0.3124 0.4883; H 0.9639 0.1826 0.7288; H 0.9480 0.3277 0.6968; H 0.3003 0.4189 0.5596; H 0.4270 0.4274 0.6725; H 0.0709 0.4544 0.7667; H 0.1942 0.4407 0.8832"}, "gas": {"Ir2(cod)2Cl2": {"search": "The learned potential OrbMol-v2 relaxed 8 shaken starts, with any groups turned, and no other isomer tried. DFT relaxed the shape that it has in the crystal's start, and the potential's lowest. They ended within 0.3 kJ/mol.", "ligand_atoms_at_bonding_distance": "Ir has 4 C and 2 Cl (×2)", "dipole_D": 2.93, "structure_Å": "Ir -1.111 -0.615 -0.761; Ir 0.660 0.893 0.979; Cl -1.199 -0.479 1.635; Cl -0.867 1.772 -0.653; C -2.524 -2.905 -2.231; C 0.569 -2.909 -1.749; C -2.763 -1.628 -3.063; C 0.326 -2.094 -3.035; C 3.265 -0.613 0.901; C 2.820 1.646 3.021; C 3.625 0.716 0.208; C 2.559 2.903 2.167; C -1.877 -2.584 -0.887; C -0.460 -2.613 -0.678; C -1.745 -0.546 -2.766; C -0.328 -0.752 -2.723; C 2.031 -0.492 1.770; C 1.801 0.548 2.728; C 2.381 1.555 -0.061; C 1.917 2.573 0.834; H -1.895 -3.621 -2.784; H -3.485 -3.415 -2.060; H 1.557 -2.646 -1.337; H 0.603 -3.995 -1.969; H -3.758 -1.221 -2.819; H -2.781 -1.860 -4.147; H -0.300 -2.658 -3.744; H 1.286 -1.921 -3.547; H 4.121 -0.999 1.488; H 3.051 -1.374 0.131; H 2.771 1.912 4.088; H 3.839 1.261 2.851; H 4.136 0.506 -0.745; H 4.339 1.293 0.816; H 3.492 3.482 2.018; H 1.867 3.568 2.709; H -2.502 -2.788 -0.009; H -0.121 -2.840 0.341; H -2.086 0.470 -3.008; H 0.299 0.128 -2.913; H 1.517 -1.446 1.951; H 1.128 0.304 3.559; H 2.124 1.681 -1.120; H 1.364 3.408 0.383"}, "IrC8ClH12 (the monomer)": {"search": "The learned potential OrbMol-v2 relaxed 16 shaken starts, with its groups turned and its ligands swung about the metal. DFT relaxed the shape that it has in the crystal's start, and the potential's lowest. They ended within 0.3 kJ/mol. A longer search with the potential, from another seed, then proposed a form. DFT relaxed that, which gained under 0.3 kJ/mol, if anything.", "net_unpaired_electrons": 0, "ligand_atoms_at_bonding_distance": "Ir has 4 C and 1 Cl", "dipole_D": 4.31, "structure_Å": "Ir 0.381 -0.042 0.256; Cl 1.096 -1.858 1.427; C -2.532 0.773 -0.157; C -0.797 -0.453 -2.472; C -1.779 2.071 0.198; C -0.527 1.065 -2.467; C -1.632 -0.446 0.016; C -0.854 -1.022 -1.073; C -0.285 1.938 -0.036; C 0.300 1.463 -1.250; H -2.911 0.806 -1.191; H -3.415 0.667 0.491; H 0.018 -0.970 -3.005; H -1.728 -0.695 -3.021; H -1.929 2.294 1.267; H -2.193 2.932 -0.361; H -1.472 1.632 -2.481; H 0.010 1.347 -3.386; H -1.949 -1.147 0.800; H -0.672 -2.104 -1.018; H 0.330 2.613 0.578; H 1.323 1.796 -1.471"}}}, "run_times": ["r²SCAN single point on a molecule, to choose its spin, in VASP, 3 runs (22 to 44 atoms): 58 to 118 s each on 16 vCPUs (AMD EPYC, Intel Xeon).", "rev-vdW-DF2 relaxation of a crystal and its cell in VASP, 2 runs (352 atoms): 2,014 to 10,816 s each on 32 vCPUs (AMD EPYC).", "single points on a crystal, up to r²SCAN+rVV10, in VASP (352 atoms): 2,246 s on 32 vCPUs (AMD EPYC).", "single points on a crystal, up to PBE0, in VASP (352 atoms): 9,342 s on 32 vCPUs (AMD EPYC).", "rev-vdW-DF2 single point on a molecule in its crystal's shape, in VASP (44 atoms): 132 s on 16 vCPUs (AMD EPYC).", "a search of a molecule's shapes, with the learned potential OrbMol-v2, 3 runs (22 to 44 atoms): 34 to 56 s each on 8 vCPUs (AMD EPYC, Intel Xeon).", "rev-vdW-DF2 relaxation of a molecule in VASP, 5 runs (22 to 44 atoms): 209 to 4,272 s each on 16 vCPUs (AMD EPYC, Intel Xeon).", "single points on a molecule, up to r²SCAN+rVV10, in VASP, 2 runs (22 to 44 atoms): 163 to 416 s each on 16 vCPUs (AMD EPYC).", "single points on a molecule, up to PBE0, in VASP, 2 runs (22 to 44 atoms): 317 to 896 s each on 16 vCPUs (AMD EPYC, Intel Xeon)."]}